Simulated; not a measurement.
{"series": "on several surfaces: first Hf(MeCp)₂Me(OMe) binds at X–H and loses Me as CH₄; and in this step the grafted group loses OMe as MeOH to another X–H", "what_changes": "the surface", "about": "These values are gathered from the members' own records, and the series may have further members that aren't given here. A pair of members is compared in the methods that have both. The methods disagree on it if two put it in opposite orders, each by more than any stated margin, and it's otherwise too close to tell if one is within that margin. Signs are counted likewise. A percentage is null where the mean size is within the margin. Agreement between methods doesn't show that they're right.", "quantities": [{"quantity": "the barrier from the lowest earlier minimum on the surface to the saddle, in eV", "methods_and_checks": ["Plane-wave PAW DFT on slabs in the DFT code, with no zero-point terms. A learned potential proposed the structures, r²SCAN+rVV10 converged them, and any other method is a single point on those. This sort of step missed our check against measurements. Against 4 measured apparent activation energies, of silanes with silica's OH and of water with Al–CH₃, with zero-point terms added, r²SCAN+rVV10 was off by 0.27 eV on average (31% of their mean size), and too low in 2. On the same structures the error was 0.26 eV (30%) in HSE06-D3(BJ), 0.28 eV (33%) in rev-vdW-DF2, 0.48 eV (56%) in RPBE. Of 5 differences over 0.3 eV between those cases, r²SCAN+rVV10 had the right sign in 3, and was off by 0.45 eV (55%) on average. One reference was measured in supercritical CO₂, and one is our slope through two measured rates. No barrier of a metal precursor, or on a nitride, was checked. As a rough test of energies, one molecule's ligand exchanges in r²SCAN+rVV10 released this share of a whole cycle's measured heat, which includes the film's condensation: 72% for Al₂O₃. RPBE has no dispersion term, so can put a state that dispersion binds, as it does a large adsorbed molecule, far too high. The methods' agreement is therefore also counted without it."], "members": [{"member": "amorphous SiO₂ with 4.1 OH per nm²", "note": "Its first exchange was kept to paired silanols, and so may be at another site than that exchange's own record has. It lies at whichever site of one amorphous patch its own search chose, so a difference from another member can be that of their sites.", "r²SCAN+rVV10": 0.84, "HSE06-D3(BJ)": 0.95, "rev-vdW-DF2": 0.86, "RPBE": 1.19, "ωB97M-V": 0.89}, {"member": "hydroxylated monoclinic HfO₂(-111), with 2.3 terminal OH and 2.3 bridging OH per nm²", "note": "Its own record lists a doubt.", "r²SCAN+rVV10": 1.36, "HSE06-D3(BJ)": 1.36, "rev-vdW-DF2": 1.3, "RPBE": 1.38, "ωB97M-V": 1.52}], "agreement": {"margin": 0.03, "all methods but RPBE": {"on_each_member's_sign": {"agree": 2, "disagree": 0}, "on_each_pair's_order": {"agree": 1, "disagree": 0}}, "all methods": {"on_each_member's_sign": {"agree": 2, "disagree": 0}, "on_each_pair's_order": {"agree": 1, "disagree": 0}}, "HSE06-D3(BJ) against r²SCAN+rVV10": {"on_each_member's_sign": {"agree": 2, "disagree": 0}, "on_each_pair's_order": {"agree": 1, "disagree": 0}, "mean_difference": 0.055, "mean_absolute_difference_as_percent_of_the_mean_size": 5.0, "mean_absolute_difference_in_changes_between_members_as_percent_of_their_mean_size": 21.2}, "rev-vdW-DF2 against r²SCAN+rVV10": {"on_each_member's_sign": {"agree": 2, "disagree": 0}, "on_each_pair's_order": {"agree": 1, "disagree": 0}, "mean_difference": -0.02, "mean_absolute_difference_as_percent_of_the_mean_size": 3.6, "mean_absolute_difference_in_changes_between_members_as_percent_of_their_mean_size": 15.4}, "ωB97M-V against r²SCAN+rVV10": {"on_each_member's_sign": {"agree": 2, "disagree": 0}, "on_each_pair's_order": {"agree": 1, "disagree": 0}, "mean_difference": 0.105, "mean_absolute_difference_as_percent_of_the_mean_size": 9.5, "mean_absolute_difference_in_changes_between_members_as_percent_of_their_mean_size": 21.2}, "RPBE against r²SCAN+rVV10": {"on_each_member's_sign": {"agree": 2, "disagree": 0}, "on_each_pair's_order": {"agree": 1, "disagree": 0}, "mean_difference": 0.185, "mean_absolute_difference_as_percent_of_the_mean_size": 16.8, "mean_absolute_difference_in_changes_between_members_as_percent_of_their_mean_size": 63.5}}}, {"quantity": "the largest rise on the whole way from the reactants to the products, any desorption included, in eV", "methods_and_checks": ["Plane-wave PAW DFT on slabs in the DFT code, with no zero-point terms. A learned potential proposed the structures, r²SCAN+rVV10 converged them, and any other method is a single point on those. This sort of step missed our check against measurements. Against 4 measured apparent activation energies, of silanes with silica's OH and of water with Al–CH₃, with zero-point terms added, r²SCAN+rVV10 was off by 0.27 eV on average (31% of their mean size), and too low in 2. On the same structures the error was 0.26 eV (30%) in HSE06-D3(BJ), 0.28 eV (33%) in rev-vdW-DF2, 0.48 eV (56%) in RPBE. Of 5 differences over 0.3 eV between those cases, r²SCAN+rVV10 had the right sign in 3, and was off by 0.45 eV (55%) on average. One reference was measured in supercritical CO₂, and one is our slope through two measured rates. No barrier of a metal precursor, or on a nitride, was checked. As a rough test of energies, one molecule's ligand exchanges in r²SCAN+rVV10 released this share of a whole cycle's measured heat, which includes the film's condensation: 72% for Al₂O₃. RPBE has no dispersion term, so can put a state that dispersion binds, as it does a large adsorbed molecule, far too high. The methods' agreement is therefore also counted without it."], "members": [{"member": "amorphous SiO₂ with 4.1 OH per nm²", "note": "Its first exchange was kept to paired silanols, and so may be at another site than that exchange's own record has. It lies at whichever site of one amorphous patch its own search chose, so a difference from another member can be that of their sites.", "r²SCAN+rVV10": 1.04, "HSE06-D3(BJ)": 1.0, "rev-vdW-DF2": 1.01, "RPBE": 1.19, "ωB97M-V": 0.98}, {"member": "hydroxylated monoclinic HfO₂(-111), with 2.3 terminal OH and 2.3 bridging OH per nm²", "note": "Its own record lists a doubt.", "r²SCAN+rVV10": 1.99, "HSE06-D3(BJ)": 1.91, "rev-vdW-DF2": 1.8, "RPBE": 1.38, "ωB97M-V": 2.07}], "agreement": {"margin": 0.03, "all methods but RPBE": {"on_each_member's_sign": {"agree": 2, "disagree": 0}, "on_each_pair's_order": {"agree": 1, "disagree": 0}}, "all methods": {"on_each_member's_sign": {"agree": 2, "disagree": 0}, "on_each_pair's_order": {"agree": 1, "disagree": 0}}, "HSE06-D3(BJ) against r²SCAN+rVV10": {"on_each_member's_sign": {"agree": 2, "disagree": 0}, "on_each_pair's_order": {"agree": 1, "disagree": 0}, "mean_difference": -0.06, "mean_absolute_difference_as_percent_of_the_mean_size": 4.0, "mean_absolute_difference_in_changes_between_members_as_percent_of_their_mean_size": 4.2}, "rev-vdW-DF2 against r²SCAN+rVV10": {"on_each_member's_sign": {"agree": 2, "disagree": 0}, "on_each_pair's_order": {"agree": 1, "disagree": 0}, "mean_difference": -0.11, "mean_absolute_difference_as_percent_of_the_mean_size": 7.3, "mean_absolute_difference_in_changes_between_members_as_percent_of_their_mean_size": 16.8}, "ωB97M-V against r²SCAN+rVV10": {"on_each_member's_sign": {"agree": 2, "disagree": 0}, "on_each_pair's_order": {"agree": 1, "disagree": 0}, "mean_difference": 0.01, "mean_absolute_difference_as_percent_of_the_mean_size": 4.6, "mean_absolute_difference_in_changes_between_members_as_percent_of_their_mean_size": 14.7}, "RPBE against r²SCAN+rVV10": {"on_each_member's_sign": {"agree": 2, "disagree": 0}, "on_each_pair's_order": {"agree": 1, "disagree": 0}, "mean_difference": -0.23, "mean_absolute_difference_as_percent_of_the_mean_size": 25.1, "mean_absolute_difference_in_changes_between_members_as_percent_of_their_mean_size": 80.0}}}, {"quantity": "the reaction energy, in eV", "methods_and_checks": ["Plane-wave PAW DFT on slabs in the DFT code, with no zero-point terms. A learned potential proposed the structures, r²SCAN+rVV10 converged them, and any other method is a single point on those. This sort of step missed our check against measurements. Against 4 measured apparent activation energies, of silanes with silica's OH and of water with Al–CH₃, with zero-point terms added, r²SCAN+rVV10 was off by 0.27 eV on average (31% of their mean size), and too low in 2. On the same structures the error was 0.26 eV (30%) in HSE06-D3(BJ), 0.28 eV (33%) in rev-vdW-DF2, 0.48 eV (56%) in RPBE. Of 5 differences over 0.3 eV between those cases, r²SCAN+rVV10 had the right sign in 3, and was off by 0.45 eV (55%) on average. One reference was measured in supercritical CO₂, and one is our slope through two measured rates. No barrier of a metal precursor, or on a nitride, was checked. As a rough test of energies, one molecule's ligand exchanges in r²SCAN+rVV10 released this share of a whole cycle's measured heat, which includes the film's condensation: 72% for Al₂O₃. RPBE has no dispersion term, so can put a state that dispersion binds, as it does a large adsorbed molecule, far too high. The methods' agreement is therefore also counted without it."], "members": [{"member": "amorphous SiO₂ with 4.1 OH per nm²", "note": "Its first exchange was kept to paired silanols, and so may be at another site than that exchange's own record has. It lies at whichever site of one amorphous patch its own search chose, so a difference from another member can be that of their sites.", "r²SCAN+rVV10": 0.74, "HSE06-D3(BJ)": 0.58, "rev-vdW-DF2": 0.61, "RPBE": 0.13, "ωB97M-V": 0.61}, {"member": "hydroxylated monoclinic HfO₂(-111), with 2.3 terminal OH and 2.3 bridging OH per nm²", "note": "Its own record lists a doubt.", "r²SCAN+rVV10": 1.69, "HSE06-D3(BJ)": 1.62, "rev-vdW-DF2": 1.5, "RPBE": 0.73, "ωB97M-V": 1.75}], "agreement": {"margin": 0.03, "all methods but RPBE": {"on_each_member's_sign": {"agree": 2, "disagree": 0}, "on_each_pair's_order": {"agree": 1, "disagree": 0}}, "all methods": {"on_each_member's_sign": {"agree": 2, "disagree": 0}, "on_each_pair's_order": {"agree": 1, "disagree": 0}}, "HSE06-D3(BJ) against r²SCAN+rVV10": {"on_each_member's_sign": {"agree": 2, "disagree": 0}, "on_each_pair's_order": {"agree": 1, "disagree": 0}, "mean_difference": -0.115, "mean_absolute_difference_as_percent_of_the_mean_size": 9.5, "mean_absolute_difference_in_changes_between_members_as_percent_of_their_mean_size": 9.5}, "rev-vdW-DF2 against r²SCAN+rVV10": {"on_each_member's_sign": {"agree": 2, "disagree": 0}, "on_each_pair's_order": {"agree": 1, "disagree": 0}, "mean_difference": -0.16, "mean_absolute_difference_as_percent_of_the_mean_size": 13.2, "mean_absolute_difference_in_changes_between_members_as_percent_of_their_mean_size": 6.3}, "ωB97M-V against r²SCAN+rVV10": {"on_each_member's_sign": {"agree": 2, "disagree": 0}, "on_each_pair's_order": {"agree": 1, "disagree": 0}, "mean_difference": -0.035, "mean_absolute_difference_as_percent_of_the_mean_size": 7.8, "mean_absolute_difference_in_changes_between_members_as_percent_of_their_mean_size": 20.0}, "RPBE against r²SCAN+rVV10": {"on_each_member's_sign": {"agree": 2, "disagree": 0}, "on_each_pair's_order": {"agree": 1, "disagree": 0}, "mean_difference": -0.785, "mean_absolute_difference_as_percent_of_the_mean_size": 64.6, "mean_absolute_difference_in_changes_between_members_as_percent_of_their_mean_size": 36.8}}}]}